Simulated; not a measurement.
{"formula": "Ba3Ga2N4", "space_group": "Pnna", "property": "orbital make-up of the electronic states", "method": {"name": "r²SCAN, with Löwdin's projections of the states", "program": "our DFT code", "known_error": "In our tests on 61 crystals, our DFT code and VASP agreed within 0.05 eV on a centre and 1 point on a share nine times in ten, but another choice of orbitals often changes a share by 10 to 60% of itself, and typically moves a centre by 0.1 eV, or by 0.3 for an early metal's d and 0.7 for a metal's p."}, "notes": ["Our DFT code projects the states on free atoms' orbitals, made orthogonal by Löwdin's method, and our own script averages over energy, so counts and shares are approximate.", "A shell's centre is the mean energy of the middle 80% of its filled states, over all its element's atoms, and its marks are the means around their 10% and 90% points. Its count includes its share of the bonds, so a formally empty shell has one too.", "Energies are from the valence-band top, and states are counted down to −12 eV, or −17 for Ba 5p and Ga 4s. A shell may have gaps between its marks, so its centre is a mean and needn't be a level. Weight in a distant band can pull a mark far out, and the centre too.", "The shares of the highest filled and the lowest empty state are means over any states that are degenerate with them. Those within 0.3 eV can differ, since a flatter band nearby can outweigh that state.", "The empty d shell of Ba is projected on for the shares, and not for the counts.", "The d shell of Ba is wide enough to take in part of the neighbours' states, so its weight in the filled states can be too high.", "These states are calculated without spin–orbit coupling, which would split Ba 5p.", "The remaining notes are on the crystal's structure and ground state.", "The gap in r²SCAN is typically 20 to 30% too narrow, by our tests."], "caution": "Some of these results are doubtful; see the notes after them.", "structure": {"cell": {"a": 6.209, "b": 10.491, "c": 10.063}, "sites": [["Ba", "4c", 0.25, 0, 0.094], ["Ba", "8e", 0.1103, 0.1557, 0.413], ["Ga", "4c", 0.25, 0, 0.7701], ["Ga", "4d", 0.6638, 0.25, 0.25], ["N", "8e", 0.0217, 0.0963, 0.6716], ["N", "8e", 0.1406, 0.647, 0.6282]], "relaxed_in": "r²SCAN", "starting_structure": "a measured one from the Crystallography Open Database"}, "values": {"filled_shells": {"Ba 5p": {"electrons_per_atom": 5.9, "centre_eV": -12.4, "lower_mark_eV": -13.7, "upper_mark_eV": -11.1}, "Ga 4s": {"electrons_per_atom": 0.8, "centre_eV": -7.13, "lower_mark_eV": -15.2, "upper_mark_eV": -3.9}, "Ga 4p": {"electrons_per_atom": 1.1, "centre_eV": -3.13, "lower_mark_eV": -10.1, "upper_mark_eV": -1.3}, "N 2p": {"electrons_per_atom": 4.5, "centre_eV": -1.53, "lower_mark_eV": -4.1, "upper_mark_eV": -0.3}}, "shares_within_0.3_eV_of_the_valence_band_top_percent": {"N 2p": 85, "Ba 5d": 7, "Ga 4p": 1, "the rest": 7}, "shares_within_0.3_eV_of_the_conduction_band_bottom_percent": {"Ba 5d": 42, "N 2p": 8, "Ga 4p": 3, "Ga 4s": 2, "the rest": 44}, "shares_of_the_highest_filled_state_percent": {"N 2p": 88, "Ba 5d": 5, "the rest": 6}, "shares_of_the_lowest_empty_state_percent": {"Ba 5d": 34, "N 2p": 6, "Ga 4p": 2, "Ga 4s": 2, "the rest": 56}}, "ground_state": {"method": "r²SCAN", "program": "our DFT code", "energy_above_hull_meV_per_atom": 0, "magnetic_order": "none"}, "notes_on_the_results": {"notes": ["What a shell has below the lowest energy that is counted, as in the 2s bands of N, O and F, is left out, so its count can be short. That limit may run through a band here, so the marks and centres of Ga 4p may depend on it.", "The highest energy at which Ba 5p holds most of the states is −11.51 eV, with no empty range between that and the next filled states.", "The rest of the states lies in shells that aren't named, such as most elements' outer s, or in no orbital, as between the atoms. At the conduction-band bottom it is so large that the named shells are a poor description. Most metals' empty p shells aren't projected on, so their neighbours' counts and shares take in part of that weight."]}, "run_times": {"this_property": ["Our DFT code, r²SCAN single point with density of states, 2 runs (36 atoms, 36 k-points, 324-point k-mesh for the density of states): 96 s to 1.7 min each on 16 vCPUs (AMD EPYC).", "Of these, the runs added for the analysis of the shells (methods run: r²SCAN) used 26 vCPU-minutes.", "Of these, the runs added for the analysis of the band edges (methods run: r²SCAN) used 27 vCPU-minutes.", "A calculation may also rest on runs that weren't added for it."]}}